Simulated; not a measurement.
{"series": "F, at the dangling bond that H106 leaves in a stack of SiO₂ on Si(001) (model 3), and in stacks of the same bonding, by the channel's share of Ge", "what_changes": "the channel's share of Ge", "about": "These values are gathered from the members' own records, and the series may have further members that aren't given here. A pair of members is compared in the methods that have both. The methods disagree on it if two put it in opposite orders, each by more than any stated margin, and it's otherwise too close to tell if one is within that margin. Signs are counted likewise. A percentage is null where the mean size is within the margin. Agreement between methods doesn't show that they're right.", "quantities": [{"quantity": "the binding energy against the free atoms or radicals, in eV, with the Fermi level at mid-gap in the material that each member names", "methods_and_checks": [{"for": ["0%: a dangling bond on Si, backed by three Si (a centre of the Pb family), with Si"], "about": "Plane-wave PAW DFT, with waves that fade out about a cutoff of 510 eV and end at 561, the one k-point (¼, ¼, ¼) and 0.01 eV of Gaussian smearing. The meta-GGA r²SCAN and the screened hybrid HSE06 each relaxed all the atoms, at a fixed lattice. The learned potential PET-MAD proposed the forms. Each defect is in its lowest held charge, and a group such as OH is whole unless a note says otherwise. A layer's band edges are calculated apart, in the same functional on a k-mesh, and lined up by the potential at its inner atoms. They are the bulk material's, and lack a thin layer's confinement, though a monolayer's are those of the lone sheet. A crystal's have r²SCAN's shift from spin–orbit coupling, which nothing else has, and a glass's lie in the tails of its bands. Against 10 measured activation energies of H₂'s reaction with dangling bonds and of the H's loss, with zero-point terms, HSE06 was 0.35 eV off on average (16% of their size). That missed our marks, but beat predicting no change between like cases. The others' mean misses were: HISS 0.36 eV (17%), r²SCAN 0.39 eV (18%). At the Si and Ge of a channel, its barriers counted from H₂ in the gas were on average 0.33 eV too low (21%), and its energies to free an H atom 0.48 eV too high (18%). Some of the measured barriers count from H₂ dissolved in the oxide, which could move that first error by 0.1 eV (6%) either way. Those are all in Si, SiGe, SiC or SiO₂, and no other material's, passivant's or step's energy was checked. r²SCAN's anharmonic X–H stretches were on average 2.6% from 12 measured ones, some of them on free surfaces. That failed our check, as it did no better between like cases than predicting no change. Against 10 measured levels of dangling bonds at Si and SiC under SiO₂, HSE06 was 0.58 eV off on average (28% of the gap). That failed our check, as it did no better between like cases than predicting no change. On Si its +1/0 levels were on average 0.31 eV too low (28%), and its 0/−1 levels 0.13 eV too high (12%). On SiC those of a C adatom over a second-layer C, which may not be the measured centre, were 2.01 eV too high (62%). Against 46 measured levels of main-group defects in bulk crystals, placed in the middle of such stacks' channels, HSE06 gave a value for 43, and was 0.13 eV off on average (7% of the gap). That missed our marks, but beat predicting no change between like cases. Against 24 measured levels of transition metals placed likewise, HSE06 was 0.18 eV off on average (13% of the gap). That passed our check. Against 9 measured levels in insulators, which are less surely assigned, HSE06 gave a value for 7, and was 0.54 eV off on average (8% of the insulator's calculated gap), mostly too low. That missed our marks, but beat predicting no change between like cases. Against 36 measured valence offsets at insulators, HSE06 was 0.73 eV off on average (36% of their size), mostly too low. That missed our marks, but beat predicting no change between like cases. HSE06's isotropic hyperfine couplings were a median of 22% from 9 measured ones. That missed our marks, but beat predicting no change between like cases. For SiO₂ on Si(001) (model 3), the HSE06 barrier for holes from Si into amorphous SiO₂, as a mean over its interfaces, is 0.69 eV (15%) under the median of 4 laboratories' measurements. For SiO₂ on Si(001) (model 3), the HSE06 barrier for electrons from the valence edge of Si into amorphous SiO₂, as a mean over its interfaces, is 0.55 eV (13%) under the median of 2 laboratories' measurements. On SiO₂ on Si(001) (model 3): The disorder of so small a cell leaves a built-in field of about 0.5 V/nm in the film, in HSE06, which shifts its levels with depth."}, {"for": ["25%: a dangling bond on Si, backed by two Si and one Ge (a centre of the Pb family), with Si₀.₇₅Ge₀.₂₅"], "about": "Plane-wave PAW DFT, with waves that fade out about a cutoff of 510 eV and end at 561, the one k-point (¼, ¼, ¼) and 0.01 eV of Gaussian smearing. The meta-GGA r²SCAN and the screened hybrid HSE06 each relaxed all the atoms, at a fixed lattice. The learned potential PET-MAD proposed the forms. Each defect is in its lowest held charge, and a group such as OH is whole unless a note says otherwise. A layer's band edges are calculated apart, in the same functional on a k-mesh, and lined up by the potential at its inner atoms. They are the bulk material's, and lack a thin layer's confinement, though a monolayer's are those of the lone sheet. A crystal's have r²SCAN's shift from spin–orbit coupling, which nothing else has, and a glass's lie in the tails of its bands. Against 10 measured activation energies of H₂'s reaction with dangling bonds and of the H's loss, with zero-point terms, HSE06 was 0.35 eV off on average (16% of their size). That missed our marks, but beat predicting no change between like cases. The others' mean misses were: HISS 0.36 eV (17%), r²SCAN 0.39 eV (18%). At the Si and Ge of a channel, its barriers counted from H₂ in the gas were on average 0.33 eV too low (21%), and its energies to free an H atom 0.48 eV too high (18%). Some of the measured barriers count from H₂ dissolved in the oxide, which could move that first error by 0.1 eV (6%) either way. Those are all in Si, SiGe, SiC or SiO₂, and no other material's, passivant's or step's energy was checked. r²SCAN's anharmonic X–H stretches were on average 2.6% from 12 measured ones, some of them on free surfaces. That failed our check, as it did no better between like cases than predicting no change. Against 10 measured levels of dangling bonds at Si and SiC under SiO₂, HSE06 was 0.58 eV off on average (28% of the gap). That failed our check, as it did no better between like cases than predicting no change. On Si its +1/0 levels were on average 0.31 eV too low (28%), and its 0/−1 levels 0.13 eV too high (12%). On SiC those of a C adatom over a second-layer C, which may not be the measured centre, were 2.01 eV too high (62%). Against 46 measured levels of main-group defects in bulk crystals, placed in the middle of such stacks' channels, HSE06 gave a value for 43, and was 0.13 eV off on average (7% of the gap). That missed our marks, but beat predicting no change between like cases. Against 24 measured levels of transition metals placed likewise, HSE06 was 0.18 eV off on average (13% of the gap). That passed our check. Against 9 measured levels in insulators, which are less surely assigned, HSE06 gave a value for 7, and was 0.54 eV off on average (8% of the insulator's calculated gap), mostly too low. That missed our marks, but beat predicting no change between like cases. Against 36 measured valence offsets at insulators, HSE06 was 0.73 eV off on average (36% of their size), mostly too low. That missed our marks, but beat predicting no change between like cases. HSE06's isotropic hyperfine couplings were a median of 22% from 9 measured ones. That missed our marks, but beat predicting no change between like cases. On SiO₂ on strained Si₀.₇₅Ge₀.₂₅(001): The disorder of so small a cell leaves a built-in field of about 0.5 V/nm in the film, in HSE06, which shifts its levels with depth. The alloy's order has two planes of pure Si and two of half Ge in turn, which a trend with depth will follow. The three planes beside interface 2 have no Ge."}, {"for": ["50%: a dangling bond on Si, backed by two Si and one Ge (a centre of the Pb family), with Si₀.₅Ge₀.₅"], "about": "Plane-wave PAW DFT, with waves that fade out about a cutoff of 510 eV and end at 561, the one k-point (¼, ¼, ¼) and 0.01 eV of Gaussian smearing. The meta-GGA r²SCAN and the screened hybrid HSE06 each relaxed all the atoms, at a fixed lattice. The learned potential PET-MAD proposed the forms. Each defect is in its lowest held charge, and a group such as OH is whole unless a note says otherwise. A layer's band edges are calculated apart, in the same functional on a k-mesh, and lined up by the potential at its inner atoms. They are the bulk material's, and lack a thin layer's confinement, though a monolayer's are those of the lone sheet. A crystal's have r²SCAN's shift from spin–orbit coupling, which nothing else has, and a glass's lie in the tails of its bands. Against 10 measured activation energies of H₂'s reaction with dangling bonds and of the H's loss, with zero-point terms, HSE06 was 0.35 eV off on average (16% of their size). That missed our marks, but beat predicting no change between like cases. The others' mean misses were: HISS 0.36 eV (17%), r²SCAN 0.39 eV (18%). At the Si and Ge of a channel, its barriers counted from H₂ in the gas were on average 0.33 eV too low (21%), and its energies to free an H atom 0.48 eV too high (18%). Some of the measured barriers count from H₂ dissolved in the oxide, which could move that first error by 0.1 eV (6%) either way. Those are all in Si, SiGe, SiC or SiO₂, and no other material's, passivant's or step's energy was checked. r²SCAN's anharmonic X–H stretches were on average 2.6% from 12 measured ones, some of them on free surfaces. That failed our check, as it did no better between like cases than predicting no change. Against 10 measured levels of dangling bonds at Si and SiC under SiO₂, HSE06 was 0.58 eV off on average (28% of the gap). That failed our check, as it did no better between like cases than predicting no change. On Si its +1/0 levels were on average 0.31 eV too low (28%), and its 0/−1 levels 0.13 eV too high (12%). On SiC those of a C adatom over a second-layer C, which may not be the measured centre, were 2.01 eV too high (62%). Against 46 measured levels of main-group defects in bulk crystals, placed in the middle of such stacks' channels, HSE06 gave a value for 43, and was 0.13 eV off on average (7% of the gap). That missed our marks, but beat predicting no change between like cases. Against 24 measured levels of transition metals placed likewise, HSE06 was 0.18 eV off on average (13% of the gap). That passed our check. Against 9 measured levels in insulators, which are less surely assigned, HSE06 gave a value for 7, and was 0.54 eV off on average (8% of the insulator's calculated gap), mostly too low. That missed our marks, but beat predicting no change between like cases. Against 36 measured valence offsets at insulators, HSE06 was 0.73 eV off on average (36% of their size), mostly too low. That missed our marks, but beat predicting no change between like cases. HSE06's isotropic hyperfine couplings were a median of 22% from 9 measured ones. That missed our marks, but beat predicting no change between like cases. For SiO₂ on strained Si₀.₅Ge₀.₅(001), the HSE06 barrier for electrons from Si₀.₅Ge₀.₅ into amorphous SiO₂, as a mean over its interfaces, is 0.70 eV (23%) under one laboratory's measurement. On SiO₂ on strained Si₀.₅Ge₀.₅(001): The disorder of so small a cell leaves a built-in field of about 0.5 V/nm in the film, in HSE06, which shifts its levels with depth."}], "members": [{"member": "0%: a dangling bond on Si, backed by three Si (a centre of the Pb family), with Si", "note": "The stack was built round an H atom at this site, so a larger passivant may have less room than one that was there as the insulator grew.", "HSE06": 5.61, "HISS": 5.72, "r²SCAN": 5.75}, {"member": "25%: a dangling bond on Si, backed by two Si and one Ge (a centre of the Pb family), with Si₀.₇₅Ge₀.₂₅", "note": "The stack was built round an H atom at this site, so a larger passivant may have less room than one that was there as the insulator grew.", "HSE06": 5.62, "HISS": 5.74, "r²SCAN": 5.76}, {"member": "50%: a dangling bond on Si, backed by two Si and one Ge (a centre of the Pb family), with Si₀.₅Ge₀.₅", "note": "At mid-gap HSE06 has the charge −1 when bare, and 0 with the passivant. The stack was built round an H atom at this site, so a larger passivant may have less room than one that was there as the insulator grew. In HSE06's charge −1 the passivant has left the defect's own atoms, and bonds to Si97. In HSE06's charge −2 the passivant has left the defect's own atoms, and bonds to Si97. With the passivant: In HSE06's charge −1 and −2 every held start rebonded, so that the defect left the site at which it was made, or spread into the glass. A level to a charge that stayed includes that rearrangement, which needn't be undone when the carrier returns. With the passivant: In HSE06's charge −1 and −2 the defect's rebonding has left Si102 short of a bond, about 5 Å away and 1.1 Å into the Si₀.₅Ge₀.₅ from interface 1, strained Si₀.₅Ge₀.₅(001) under SiO₂. A carrier on such an atom counts as staying at the defect, but the place given and the model of the images don't follow it there. ", "HSE06": 5.55, "HISS": 5.73, "r²SCAN": 5.64}], "agreement": {"margin": 0.05, "all methods": {"on_each_member's_sign": {"agree": 3, "disagree": 0}, "on_each_pair's_order": {"agree": 0, "disagree": 0, "too_close_to_tell": 3}}, "HISS against HSE06": {"on_each_member's_sign": {"agree": 3, "disagree": 0}, "on_each_pair's_order": {"agree": 0, "disagree": 0, "too_close_to_tell": 3}, "mean_difference": 0.137, "mean_absolute_difference_as_percent_of_the_mean_size": 2.4, "mean_absolute_difference_in_changes_between_members_as_percent_of_their_mean_size": null}, "r²SCAN against HSE06": {"on_each_member's_sign": {"agree": 3, "disagree": 0}, "on_each_pair's_order": {"agree": 2, "disagree": 0, "too_close_to_tell": 1}, "mean_difference": 0.123, "mean_absolute_difference_as_percent_of_the_mean_size": 2.2, "mean_absolute_difference_in_changes_between_members_as_percent_of_their_mean_size": null}}}, {"quantity": "the energy that passivation takes up, in eV, with atoms exchanged with their elements and the Fermi level at mid-gap in the material that each member names", "methods_and_checks": [{"for": ["0%: a dangling bond on Si, backed by three Si (a centre of the Pb family), with Si"], "about": "Plane-wave PAW DFT, with waves that fade out about a cutoff of 510 eV and end at 561, the one k-point (¼, ¼, ¼) and 0.01 eV of Gaussian smearing. The meta-GGA r²SCAN and the screened hybrid HSE06 each relaxed all the atoms, at a fixed lattice. The learned potential PET-MAD proposed the forms. Each defect is in its lowest held charge, and a group such as OH is whole unless a note says otherwise. A layer's band edges are calculated apart, in the same functional on a k-mesh, and lined up by the potential at its inner atoms. They are the bulk material's, and lack a thin layer's confinement, though a monolayer's are those of the lone sheet. A crystal's have r²SCAN's shift from spin–orbit coupling, which nothing else has, and a glass's lie in the tails of its bands. Against 10 measured activation energies of H₂'s reaction with dangling bonds and of the H's loss, with zero-point terms, HSE06 was 0.35 eV off on average (16% of their size). That missed our marks, but beat predicting no change between like cases. The others' mean misses were: HISS 0.36 eV (17%), r²SCAN 0.39 eV (18%). At the Si and Ge of a channel, its barriers counted from H₂ in the gas were on average 0.33 eV too low (21%), and its energies to free an H atom 0.48 eV too high (18%). Some of the measured barriers count from H₂ dissolved in the oxide, which could move that first error by 0.1 eV (6%) either way. Those are all in Si, SiGe, SiC or SiO₂, and no other material's, passivant's or step's energy was checked. r²SCAN's anharmonic X–H stretches were on average 2.6% from 12 measured ones, some of them on free surfaces. That failed our check, as it did no better between like cases than predicting no change. Against 10 measured levels of dangling bonds at Si and SiC under SiO₂, HSE06 was 0.58 eV off on average (28% of the gap). That failed our check, as it did no better between like cases than predicting no change. On Si its +1/0 levels were on average 0.31 eV too low (28%), and its 0/−1 levels 0.13 eV too high (12%). On SiC those of a C adatom over a second-layer C, which may not be the measured centre, were 2.01 eV too high (62%). Against 46 measured levels of main-group defects in bulk crystals, placed in the middle of such stacks' channels, HSE06 gave a value for 43, and was 0.13 eV off on average (7% of the gap). That missed our marks, but beat predicting no change between like cases. Against 24 measured levels of transition metals placed likewise, HSE06 was 0.18 eV off on average (13% of the gap). That passed our check. Against 9 measured levels in insulators, which are less surely assigned, HSE06 gave a value for 7, and was 0.54 eV off on average (8% of the insulator's calculated gap), mostly too low. That missed our marks, but beat predicting no change between like cases. Against 36 measured valence offsets at insulators, HSE06 was 0.73 eV off on average (36% of their size), mostly too low. That missed our marks, but beat predicting no change between like cases. HSE06's isotropic hyperfine couplings were a median of 22% from 9 measured ones. That missed our marks, but beat predicting no change between like cases. For SiO₂ on Si(001) (model 3), the HSE06 barrier for holes from Si into amorphous SiO₂, as a mean over its interfaces, is 0.69 eV (15%) under the median of 4 laboratories' measurements. For SiO₂ on Si(001) (model 3), the HSE06 barrier for electrons from the valence edge of Si into amorphous SiO₂, as a mean over its interfaces, is 0.55 eV (13%) under the median of 2 laboratories' measurements. On SiO₂ on Si(001) (model 3): The disorder of so small a cell leaves a built-in field of about 0.5 V/nm in the film, in HSE06, which shifts its levels with depth."}, {"for": ["25%: a dangling bond on Si, backed by two Si and one Ge (a centre of the Pb family), with Si₀.₇₅Ge₀.₂₅"], "about": "Plane-wave PAW DFT, with waves that fade out about a cutoff of 510 eV and end at 561, the one k-point (¼, ¼, ¼) and 0.01 eV of Gaussian smearing. The meta-GGA r²SCAN and the screened hybrid HSE06 each relaxed all the atoms, at a fixed lattice. The learned potential PET-MAD proposed the forms. Each defect is in its lowest held charge, and a group such as OH is whole unless a note says otherwise. A layer's band edges are calculated apart, in the same functional on a k-mesh, and lined up by the potential at its inner atoms. They are the bulk material's, and lack a thin layer's confinement, though a monolayer's are those of the lone sheet. A crystal's have r²SCAN's shift from spin–orbit coupling, which nothing else has, and a glass's lie in the tails of its bands. Against 10 measured activation energies of H₂'s reaction with dangling bonds and of the H's loss, with zero-point terms, HSE06 was 0.35 eV off on average (16% of their size). That missed our marks, but beat predicting no change between like cases. The others' mean misses were: HISS 0.36 eV (17%), r²SCAN 0.39 eV (18%). At the Si and Ge of a channel, its barriers counted from H₂ in the gas were on average 0.33 eV too low (21%), and its energies to free an H atom 0.48 eV too high (18%). Some of the measured barriers count from H₂ dissolved in the oxide, which could move that first error by 0.1 eV (6%) either way. Those are all in Si, SiGe, SiC or SiO₂, and no other material's, passivant's or step's energy was checked. r²SCAN's anharmonic X–H stretches were on average 2.6% from 12 measured ones, some of them on free surfaces. That failed our check, as it did no better between like cases than predicting no change. Against 10 measured levels of dangling bonds at Si and SiC under SiO₂, HSE06 was 0.58 eV off on average (28% of the gap). That failed our check, as it did no better between like cases than predicting no change. On Si its +1/0 levels were on average 0.31 eV too low (28%), and its 0/−1 levels 0.13 eV too high (12%). On SiC those of a C adatom over a second-layer C, which may not be the measured centre, were 2.01 eV too high (62%). Against 46 measured levels of main-group defects in bulk crystals, placed in the middle of such stacks' channels, HSE06 gave a value for 43, and was 0.13 eV off on average (7% of the gap). That missed our marks, but beat predicting no change between like cases. Against 24 measured levels of transition metals placed likewise, HSE06 was 0.18 eV off on average (13% of the gap). That passed our check. Against 9 measured levels in insulators, which are less surely assigned, HSE06 gave a value for 7, and was 0.54 eV off on average (8% of the insulator's calculated gap), mostly too low. That missed our marks, but beat predicting no change between like cases. Against 36 measured valence offsets at insulators, HSE06 was 0.73 eV off on average (36% of their size), mostly too low. That missed our marks, but beat predicting no change between like cases. HSE06's isotropic hyperfine couplings were a median of 22% from 9 measured ones. That missed our marks, but beat predicting no change between like cases. On SiO₂ on strained Si₀.₇₅Ge₀.₂₅(001): The disorder of so small a cell leaves a built-in field of about 0.5 V/nm in the film, in HSE06, which shifts its levels with depth. The alloy's order has two planes of pure Si and two of half Ge in turn, which a trend with depth will follow. The three planes beside interface 2 have no Ge."}, {"for": ["50%: a dangling bond on Si, backed by two Si and one Ge (a centre of the Pb family), with Si₀.₅Ge₀.₅"], "about": "Plane-wave PAW DFT, with waves that fade out about a cutoff of 510 eV and end at 561, the one k-point (¼, ¼, ¼) and 0.01 eV of Gaussian smearing. The meta-GGA r²SCAN and the screened hybrid HSE06 each relaxed all the atoms, at a fixed lattice. The learned potential PET-MAD proposed the forms. Each defect is in its lowest held charge, and a group such as OH is whole unless a note says otherwise. A layer's band edges are calculated apart, in the same functional on a k-mesh, and lined up by the potential at its inner atoms. They are the bulk material's, and lack a thin layer's confinement, though a monolayer's are those of the lone sheet. A crystal's have r²SCAN's shift from spin–orbit coupling, which nothing else has, and a glass's lie in the tails of its bands. Against 10 measured activation energies of H₂'s reaction with dangling bonds and of the H's loss, with zero-point terms, HSE06 was 0.35 eV off on average (16% of their size). That missed our marks, but beat predicting no change between like cases. The others' mean misses were: HISS 0.36 eV (17%), r²SCAN 0.39 eV (18%). At the Si and Ge of a channel, its barriers counted from H₂ in the gas were on average 0.33 eV too low (21%), and its energies to free an H atom 0.48 eV too high (18%). Some of the measured barriers count from H₂ dissolved in the oxide, which could move that first error by 0.1 eV (6%) either way. Those are all in Si, SiGe, SiC or SiO₂, and no other material's, passivant's or step's energy was checked. r²SCAN's anharmonic X–H stretches were on average 2.6% from 12 measured ones, some of them on free surfaces. That failed our check, as it did no better between like cases than predicting no change. Against 10 measured levels of dangling bonds at Si and SiC under SiO₂, HSE06 was 0.58 eV off on average (28% of the gap). That failed our check, as it did no better between like cases than predicting no change. On Si its +1/0 levels were on average 0.31 eV too low (28%), and its 0/−1 levels 0.13 eV too high (12%). On SiC those of a C adatom over a second-layer C, which may not be the measured centre, were 2.01 eV too high (62%). Against 46 measured levels of main-group defects in bulk crystals, placed in the middle of such stacks' channels, HSE06 gave a value for 43, and was 0.13 eV off on average (7% of the gap). That missed our marks, but beat predicting no change between like cases. Against 24 measured levels of transition metals placed likewise, HSE06 was 0.18 eV off on average (13% of the gap). That passed our check. Against 9 measured levels in insulators, which are less surely assigned, HSE06 gave a value for 7, and was 0.54 eV off on average (8% of the insulator's calculated gap), mostly too low. That missed our marks, but beat predicting no change between like cases. Against 36 measured valence offsets at insulators, HSE06 was 0.73 eV off on average (36% of their size), mostly too low. That missed our marks, but beat predicting no change between like cases. HSE06's isotropic hyperfine couplings were a median of 22% from 9 measured ones. That missed our marks, but beat predicting no change between like cases. For SiO₂ on strained Si₀.₅Ge₀.₅(001), the HSE06 barrier for electrons from Si₀.₅Ge₀.₅ into amorphous SiO₂, as a mean over its interfaces, is 0.70 eV (23%) under one laboratory's measurement. On SiO₂ on strained Si₀.₅Ge₀.₅(001): The disorder of so small a cell leaves a built-in field of about 0.5 V/nm in the film, in HSE06, which shifts its levels with depth."}], "members": [{"member": "0%: a dangling bond on Si, backed by three Si (a centre of the Pb family), with Si", "note": "The stack was built round an H atom at this site, so a larger passivant may have less room than one that was there as the insulator grew.", "HSE06": -4.84, "HISS": -5.07, "r²SCAN": -4.89}, {"member": "25%: a dangling bond on Si, backed by two Si and one Ge (a centre of the Pb family), with Si₀.₇₅Ge₀.₂₅", "note": "The stack was built round an H atom at this site, so a larger passivant may have less room than one that was there as the insulator grew.", "HSE06": -4.84, "HISS": -5.09, "r²SCAN": -4.9}, {"member": "50%: a dangling bond on Si, backed by two Si and one Ge (a centre of the Pb family), with Si₀.₅Ge₀.₅", "note": "At mid-gap HSE06 has the charge −1 when bare, and 0 with the passivant. The stack was built round an H atom at this site, so a larger passivant may have less room than one that was there as the insulator grew. In HSE06's charge −1 the passivant has left the defect's own atoms, and bonds to Si97. In HSE06's charge −2 the passivant has left the defect's own atoms, and bonds to Si97. With the passivant: In HSE06's charge −1 and −2 every held start rebonded, so that the defect left the site at which it was made, or spread into the glass. A level to a charge that stayed includes that rearrangement, which needn't be undone when the carrier returns. With the passivant: In HSE06's charge −1 and −2 the defect's rebonding has left Si102 short of a bond, about 5 Å away and 1.1 Å into the Si₀.₅Ge₀.₅ from interface 1, strained Si₀.₅Ge₀.₅(001) under SiO₂. A carrier on such an atom counts as staying at the defect, but the place given and the model of the images don't follow it there. ", "HSE06": -4.77, "HISS": -5.08, "r²SCAN": -4.78}], "agreement": {"margin": 0.05, "all methods": {"on_each_member's_sign": {"agree": 3, "disagree": 0}, "on_each_pair's_order": {"agree": 0, "disagree": 0, "too_close_to_tell": 3}}, "HISS against HSE06": {"on_each_member's_sign": {"agree": 3, "disagree": 0}, "on_each_pair's_order": {"agree": 0, "disagree": 0, "too_close_to_tell": 3}, "mean_difference": -0.263, "mean_absolute_difference_as_percent_of_the_mean_size": 5.5, "mean_absolute_difference_in_changes_between_members_as_percent_of_their_mean_size": null}, "r²SCAN against HSE06": {"on_each_member's_sign": {"agree": 3, "disagree": 0}, "on_each_pair's_order": {"agree": 2, "disagree": 0, "too_close_to_tell": 1}, "mean_difference": -0.04, "mean_absolute_difference_as_percent_of_the_mean_size": 0.8, "mean_absolute_difference_in_changes_between_members_as_percent_of_their_mean_size": null}}}]}